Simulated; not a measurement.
{"formula": "Mg3CdTe4", "space_group": "P-4m2", "property": "point defect", "of": {"defect": "Te on Cd's site"}, "method": {"name": "HSE06 supercell at one k-point, with the atoms held where r²SCAN+rVV10 left them after a search in PBEsol, and corrected for its size", "program": "VASP 6.6.1, with our DFT code for the band gap and the permittivities, and pydefect 0.10.1 for the correction", "known_error": "This sort of defect wasn't checked systematically, but donors' levels deeper than 0.1 eV were 0.3 eV from measured ones on average, and anion vacancies' 0.5 eV."}, "notes": ["Charges from +4 to −2 were calculated, in a supercell of 48 atoms whose images lie 10.2 Å apart. There, at one mean-value k-point, away from Γ, VASP relaxed 24 defect structures with PBEsol, and then, with r²SCAN+rVV10, the best at each charge that the defect held. A relaxation stops, often at its first step in the second functional, once it is predicted to gain under 4 meV more in the first or 8 meV in the second, and that gain is counted. One that runs out of steps may have up to 50 meV left. The size correction (after Kumagai and Oba) uses a static permittivity of 7.8 to 7.9 by axis.", "The remaining notes are on the crystal's structure and ground state.", "The gap in r²SCAN+rVV10 is typically 20 to 30% too narrow, by our tests.", "With spin–orbit coupling a gap in r²SCAN+rVV10 is usually too narrow, so it needn't be nearer the real one than the gap without."], "caution": "Some of these results are doubtful; see the notes after them.", "structure": {"cell": {"a": 4.571, "c": 12.894}, "sites": [["Mg", "1a", 0, 0, 0], ["Mg", "2f", 0.5, 0.5, 0.2484], ["Cd", "1d", 0, 0, 0.5], ["Te", "2g", 0, 0.5, 0.1243], ["Te", "2g", 0, 0.5, 0.6285]], "relaxed_in": "r²SCAN+rVV10", "starting_structure": "a calculated one, made by putting other elements into a structure from the Materials Project or the Crystallography Open Database and relaxing it with the learned potential PET-OMat"}, "values": {"host_band_gap_eV": 2.77, "stable_charges": [2, 1, 0, -2], "further_charges_may_be_stable": true, "transition_levels": [{"charges": "+2/+1", "above_valence_band_eV": 0.38, "below_conduction_band_eV": 2.4}, {"charges": "+1/0", "above_valence_band_eV": 0.74, "below_conduction_band_eV": 2.03}, {"charges": "0/-2", "above_valence_band_eV": 1.74, "below_conduction_band_eV": 1.03}]}, "ground_state": {"method": "r²SCAN+rVV10", "program": "our DFT code", "energy_above_hull_meV_per_atom": 2, "magnetic_order": "none"}, "notes_on_the_results": {"notes": ["VASP then ran HSE06 on five of the defect's structures and on the perfect cell, with the atoms held. Those are the states that were stable in r²SCAN or might become so, and the hybrid hasn't tested any other charge. The valence-band top is the perfect cell's highest level, moved by r²SCAN's step from its k-point to the true top, and the gap of 2.8 eV is HSE06's by our DFT code. These values leave out spin–orbit coupling, which narrows the ground state's gap by 0.25 eV.", "As the Fermi level rises through the gap, the defect's charge goes from +2 to +1, then 0, then −2. (+2/+1) lies 0.38 eV above the valence-band top and 2.40 eV below the conduction-band bottom. (+1/0) lies 0.74 eV above the valence-band top and 2.03 eV below the conduction-band bottom. (0/−2) lies 1.74 eV above the valence-band top and 1.03 eV below the conduction-band bottom. It takes more than one electron at once, but there the charge −1 lies 0.05 eV higher, so near that a negative U isn't shown.", "Counting from the valence-band top, the study from r²SCAN+rVV10's energies, in the same gap, has (+2/+1) at 0.35 eV; (+1/0) at 0.79 eV; (0/−1) at 1.71 eV; (−1/−2) at 1.72 eV.", "At a charge of +2, it has 4 Te at 2.93 to 2.99 Å, where Cd had 4 Te at 2.82 Å. At a charge of +1, with one unpaired electron and 91% of the atoms' spin on two Te, it has 4 Te at 2.92 to 3.36 Å, where Cd had 4 Te at 2.82 Å, and lies 0.6 Å off the site. At a charge of 0, it has 3 Te at 2.91 to 2.96 Å, where Cd had 4 Te at 2.82 Å (of which 1 Te is now 3.77 Å away), and lies 1.1 Å off the site. At a charge of −2, it has 2 Mg at 2.85 Å and 2 Te at 2.90 to 3.06 Å, where Cd had 4 Te at 2.82 Å (of which 2 Te are now 3.99 Å away), and lies 1.9 Å off the site, and one Te atom has moved 1.5 Å away from the defect's site.", "Places off the site weren't searched at a charge of +4, and so small an ion may lie lower at one. Only the nearest neighbours are listed, so longer bonds may be left out.", "HSE06 often makes so wide a gap too narrow, by a few tenths of an eV or, in the widest, by over 2 eV, so levels may lie further from one edge or both than is given, and one just inside the true gap may be missed."]}, "run_times": {"this_property": ["Our DFT code, r²SCAN single point, 2 runs (8 atoms): 7 s (32 k-points) and 13 s (128 k-points) on 4 vCPUs (Intel Xeon).", "Our DFT code, r²SCAN single point with band energies, 3 runs (8 atoms): from 9 s (32 k-points, bands at 3 k-points) to 15 s (147 k-points, bands at 4 k-points) on 4 vCPUs, summing to 38 s.", "Our DFT code, HSE06 single point with band energies (8 atoms, 36 k-points, bands at 2 k-points): 54 s on 16 vCPUs (AMD EPYC).", "Our DFT code, r²SCAN DFPT Γ-point phonons, permittivity and Born charges with their ground state (8 atoms, 72 k-points, further k-points of its own for the field's response): 49 s on 16 vCPUs (AMD EPYC).", "pydefect, finite-size charge corrections, 27 runs: 2 to 3 s each on 4 vCPUs, summing to 55 s.", "Its runs, timed or not, include those on the perfect crystal, and the semilocal search for the defect's structures."]}}